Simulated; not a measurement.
{"material": "amorphous SiO₂/largely crystalline HfO₂ with an oxide layer of 75% P and 25% Nd", "family": "dipole layers between amorphous silica and largely crystalline hafnia", "design": {"dopant": "P", "codopant": "Nd", "share": 25}, "added_cations_1e14_per_cm2": {"Nd": 1.81, "P": 5.44}, "method": "Learned potentials made this structure. NEP89 quenched the two films, and PET-MAD relaxed them, and then, with every mass set to 25 u, melted the middle of the stack at 5000 K, held it at 3200 K for 4.5 ps, cooled it to 1400 K in 9 ps and then to 100 K, and relaxed it. r²SCAN in our DFT code at 500 eV (PAW, Γ point, dipole correction) then relaxed it for up to 12 steps, towards 0.12 eV/Å. Atoms tagged 0 stayed where the potentials put them, and those tagged 2 moved as one body. The undoped stacks' and crystalline oxides' values were calculated beforehand in our DFT code, with the same PAW files. A threshold shift is the vacuum step of a blank, which is the same stack with a layer of HfO₂, less this stack's. The learned potential is poor for open 4f shells, so it melted La in place of Nd, and only the DFT relaxation tells the two apart. There Nd is trivalent, with its 4f electrons held in the core, so their levels are left out of the gap. In trials with P alone, no chain of bonds joined the silica to the hafnia in 3 of 16 cells. The shift of such a cell is that of two separate faces with the oxide between them, and not of a bonded gate stack.", "check_against_measurements": "This method missed its check: for six elements, differences between mean shifts were 0.32 V off, where 0.25 was allowed and predicting no change gives 0.44. That supports a large change's direction, and not its size. The other quantities are unchecked. No measured shift was compared for Nd. No measured shift was compared for P.", "limits": "There is no silicon channel, gate metal or fixed charge, and the layer was put at the interface by hand. The potentials have no explicit long-range electrostatics. PET-MAD's energies favour large dipoles more than r²SCAN's do, so it probably exaggerates differences between layers. The slab's free faces can set its gap. The melt's height is fixed by an assumed volume for each oxide, which the added thickness mostly repeats.", "note": "This is one small glass. Its step scatters from glass to glass by 0.6 to 1.2 V, depending on the layer, so only the mean of many is a prediction. A state's shares are as our DFT code divides it among the atoms, and another division would give other shares.", "caution": "Some of these results are doubtful; see the notes after them.", "zero_of_the_shifts": "The blank only adds HfO₂ to HfO₂, which should shift nothing, yet its vacuum step lies 0.26 ± 0.05 V from that of the stack with no layer, for an unknown cause. So the zero of these shifts is unsure by about that much, and those from the blank were mostly more negative than the measured ones.", "threshold_shift_of_all_cells_V": {"mean": -0.706, "standard_error": 0.099, "cells": 126, "mean_from_the_stack_with_no_layer": -0.432}, "r2SCAN": {"vacuum_step_hafnia_less_silica_eV": -1.363, "slab_gap_eV": 3.796, "highest_filled_state_shares": {"O": 0.96, "Si": 0.0, "Hf": 0.01, "P": 0.02, "Nd": 0.01}, "lowest_empty_state_shares": {"O": 0.38, "Si": 0.0, "Hf": 0.62, "P": 0.0, "Nd": 0.0}, "threshold_shift_V": -1.023, "largest_force_left_eV_per_angstrom": 0.071, "dopants": {"Nd": {"effective_coordination_number": 4.76, "oxygen_bond_angstrom": 2.355, "share_of_its_oxygens_on_Si": 0.09, "share_of_its_oxygens_on_Hf": 0.36}, "P": {"effective_coordination_number": 3.91, "oxygen_bond_angstrom": 1.539, "share_of_its_oxygens_on_Si": 0.17, "share_of_its_oxygens_on_Hf": 0.58}}, "Si_O_Si_bridges": 45, "oxygens_on_one_Si": 6, "O_O_bonds": 0}, "structure_from_the_learned_potentials": {"cell_angstrom": [10.5, 10.5, 30.0], "elements": "O Si Si Si O O O Si O O O Si Si O Si O Si Si Si O Si O O Si O O O Si Si O O O O O Si O O Si O O Si O O O O Si O O Si O O O O Si O Si O O O Si Si O O Si O O O O O O O O Hf O O Hf O O O O Hf O O Hf Hf O Hf O O O Hf O Hf O O O O O Hf O Hf O O O Hf O O Hf O O Hf Hf O O Hf O O O O Hf Hf O O O O Hf O Hf O O Hf O O O Hf O O O Hf O Hf O O Hf P O O P Nd O P O O Nd O O O O O O P O O O P O O O O P", "tags": "11100011111001000110111001011001110001011000001100101011000001110010000121212211121221122211111221212111221211112122221122111122221211222222112111111111111111111111111111", "positions_angstrom": [[5.718, 2.611, 11.692], [4.564, 3.728, 11.503], [6.748, 6.984, 9.172], [1.159, 3.825, 5.967], [6.919, 7.622, 5.983], [6.469, 1.469, 6.204], [9.932, 4.444, 9.981], [8.314, 4.351, 10.332], [0.069, 10.114, 13.212], [8.438, 10.348, 14.851], [7.129, 0.622, 10.915], [8.874, 3.632, 6.293], [10.361, 4.846, 8.468], [5.289, 0.094, 12.682], [3.841, 4.795, 5.771], [1.033, 4.197, 7.554], [7.846, 0.888, 6.882], [8.203, 1.271, 9.878], [3.354, 10.17, 10.121], [4.77, 3.497, 5.372], [6.841, 4.978, 12.921], [9.758, 0.8, 10.117], [2.882, 9.623, 13.246], [8.081, 8.376, 6.867], [1.217, 0.791, 8.204], [7.974, 4.34, 11.904], [1.856, 8.238, 7.385], [4.31, 9.284, 12.548], [0.481, 10.492, 9.402], [8.982, 2.022, 6.586], [10.392, 9.069, 8.837], [5.343, 4.995, 12.147], [7.327, 6.531, 12.936], [6.821, 4.396, 14.398], [2.26, 1.358, 7.101], [3.602, 4.779, 7.37], [3.718, 9.927, 8.594], [9.13, 9.408, 13.722], [2.317, 4.683, 5.179], [7.97, 2.859, 9.802], [5.653, 1.047, 11.42], [7.567, 8.204, 8.426], [1.594, 2.268, 5.952], [10.159, 4.002, 5.341], [4.715, 6.122, 5.449], [6.066, 3.047, 6.255], [6.47, 7.688, 10.649], [4.322, 0.923, 10.478], [0.318, 7.854, 7.86], [0.245, 6.421, 8.634], [1.755, 10.318, 10.43], [8.157, 9.908, 6.326], [1.935, 1.548, 13.837], [4.162, 3.597, 8.313], [8.023, 8.978, 12.583], [6.823, 7.87, 12.247], [7.372, 3.883, 5.731], [3.384, 2.216, 7.914], [7.768, 0.681, 8.467], [3.17, 9.232, 7.218], [5.41, 7.195, 6.459], [4.118, 3.913, 9.929], [7.494, 5.579, 9.587], [1.578, 10.418, 13.825], [5.585, 6.609, 7.974], [2.811, 0.039, 6.325], [3.894, 8.942, 11.027], [9.612, 7.793, 6.74], [8.996, 4.578, 7.615], [4.389, 8.449, 6.527], [5.712, 3.369, 7.827], [5.381, 8.177, 13.043], [4.217, 10.497, 24.393], [1.828, 5.28, 21.112], [5.69, 10.498, 23.008], [3.292, 0.18, 20.675], [2.925, 8.754, 24.765], [8.21, 6.996, 22.813], [9.532, 8.77, 20.658], [9.52, 10.497, 18.781], [0.215, 8.665, 18.855], [8.213, 3.497, 22.814], [3.5, 8.784, 21.072], [4.218, 3.498, 24.395], [6.802, 5.25, 23.299], [7.057, 8.814, 21.156], [0.494, 5.494, 19.316], [5.685, 6.998, 23.005], [0.118, 1.747, 24.816], [0.118, 8.749, 24.818], [5.832, 3.434, 20.403], [1.878, 5.146, 17.813], [8.812, 3.506, 20.787], [9.575, 1.544, 20.82], [7.573, 3.528, 19.28], [2.964, 10.498, 22.807], [5.365, 8.746, 24.821], [4.475, 7.342, 19.043], [9.47, 3.497, 24.396], [9.556, 8.006, 14.477], [1.551, 5.252, 23.294], [1.779, 1.642, 21.214], [9.627, 6.942, 18.895], [0.489, 3.466, 19.861], [1.555, 1.749, 23.292], [0.434, 7.001, 23.003], [0.016, 6.458, 16.113], [6.805, 1.748, 23.301], [7.032, 1.797, 21.185], [4.298, 2.135, 20.992], [8.27, 10.392, 20.724], [8.91, 0.425, 16.762], [5.69, 3.498, 23.008], [9.623, 4.287, 17.712], [1.554, 8.75, 23.291], [0.439, 10.499, 23.002], [0.116, 5.249, 24.818], [5.363, 5.249, 24.821], [3.729, 9.125, 15.997], [2.731, 3.462, 20.689], [9.467, 6.998, 24.395], [8.216, 10.492, 22.815], [4.255, 4.818, 20.458], [1.557, 10.184, 19.63], [6.979, 5.068, 21.234], [0.548, 1.434, 19.454], [2.962, 3.5, 22.811], [9.472, 10.495, 24.394], [8.176, 5.25, 24.769], [8.178, 1.75, 24.77], [1.704, 5.314, 15.926], [2.922, 5.254, 24.764], [1.531, 7.288, 19.728], [9.527, 5.392, 20.832], [6.803, 8.748, 23.298], [2.958, 7.007, 22.809], [0.437, 3.5, 23.003], [2.926, 1.751, 24.764], [4.214, 7.0, 24.394], [5.366, 1.748, 24.821], [3.308, 6.874, 20.581], [5.491, 6.055, 17.196], [8.176, 8.747, 24.771], [8.224, 7.019, 20.558], [3.155, 2.652, 13.904], [6.928, 6.899, 19.047], [0.411, 3.721, 15.658], [9.371, 7.449, 15.94], [5.535, 10.441, 15.87], [0.115, 1.892, 17.425], [4.07, 1.773, 18.24], [9.54, 8.726, 16.873], [5.995, 8.564, 17.401], [7.118, 4.583, 16.652], [2.684, 2.273, 18.845], [4.397, 1.964, 14.305], [5.111, 2.885, 18.502], [3.962, 1.48, 16.779], [4.418, 0.448, 18.984], [7.157, 0.623, 17.296], [5.714, 7.267, 18.116], [1.417, 9.697, 15.3], [2.749, 3.884, 14.734], [8.742, 2.518, 16.125], [2.334, 8.594, 16.036], [2.348, 7.211, 15.348], [3.252, 3.221, 12.401], [8.062, 6.755, 16.118], [1.692, 8.523, 17.399], [10.001, 3.178, 16.737]]}, "structure_after_r2SCAN": {"cell_angstrom": [10.5, 10.5, 30.0], "elements": "O Si Si Si O O O Si O O O Si Si O Si O Si Si Si O Si O O Si O O O Si Si O O O O O Si O O Si O O Si O O O O Si O O Si O O O O Si O Si O O O Si Si O O Si O O O O O O O O Hf O O Hf O O O O Hf O O Hf Hf O Hf O O O Hf O Hf O O O O O Hf O Hf O O O Hf O O Hf O O Hf Hf O O Hf O O O O Hf Hf O O O O Hf O Hf O O Hf O O O Hf O O O Hf O Hf O O Hf P O O P Nd O P O O Nd O O O O O O P O O O P O O O O P", "tags": "11100011111001000110111001011001110001011000001100101011000001110010000121212211121221122211111221212111221211112122221122111122221211222222112111111111111111111111111111", "positions_angstrom": [[5.667, 2.586, 11.719], [4.53, 3.713, 11.479], [6.745, 6.968, 9.148], [1.159, 3.825, 5.967], [6.919, 7.622, 5.983], [6.469, 1.469, 6.204], [9.935, 4.442, 9.981], [8.314, 4.346, 10.314], [0.007, 10.054, 12.929], [8.4, 10.366, 14.573], [7.126, 0.652, 10.919], [8.874, 3.632, 6.293], [10.361, 4.846, 8.468], [5.322, -0.014, 12.665], [3.841, 4.795, 5.771], [1.033, 4.197, 7.554], [7.846, 0.888, 6.882], [8.199, 1.279, 9.873], [3.344, 10.141, 10.117], [4.77, 3.497, 5.372], [6.8, 4.938, 12.883], [9.757, 0.813, 10.105], [2.84, 9.642, 13.068], [8.081, 8.376, 6.867], [1.217, 0.791, 8.204], [7.942, 4.3, 11.874], [1.856, 8.238, 7.385], [4.285, 9.208, 12.476], [0.476, 10.494, 9.4], [8.982, 2.022, 6.586], [10.392, 9.069, 8.837], [5.306, 4.982, 12.107], [7.3, 6.487, 12.88], [6.747, 4.326, 14.335], [2.26, 1.358, 7.101], [3.602, 4.779, 7.37], [3.718, 9.927, 8.594], [9.08, 9.38, 13.488], [2.317, 4.683, 5.179], [7.974, 2.863, 9.76], [5.643, 1.021, 11.445], [7.567, 8.204, 8.426], [1.594, 2.268, 5.952], [10.159, 4.002, 5.341], [4.715, 6.122, 5.449], [6.066, 3.047, 6.255], [6.376, 7.631, 10.6], [4.298, 0.887, 10.522], [0.318, 7.854, 7.86], [0.245, 6.421, 8.634], [1.748, 10.297, 10.423], [8.157, 9.908, 6.326], [1.793, 1.519, 13.617], [4.162, 3.597, 8.313], [7.954, 8.924, 12.391], [6.758, 7.801, 12.182], [7.372, 3.883, 5.731], [3.384, 2.216, 7.914], [7.768, 0.681, 8.467], [3.17, 9.232, 7.218], [5.41, 7.195, 6.459], [4.116, 3.914, 9.908], [7.518, 5.584, 9.567], [1.486, 10.38, 13.592], [5.585, 6.609, 7.974], [2.811, 0.039, 6.325], [3.903, 8.872, 10.948], [9.612, 7.793, 6.74], [8.996, 4.578, 7.615], [4.389, 8.449, 6.527], [5.712, 3.369, 7.827], [5.322, 8.086, 12.998], [4.05, 10.434, 24.033], [1.649, 5.224, 20.769], [5.523, 10.435, 22.648], [3.107, 0.123, 20.322], [2.758, 8.691, 24.405], [8.043, 6.933, 22.454], [9.354, 8.745, 20.304], [9.357, 10.501, 18.452], [0.059, 8.634, 18.519], [8.046, 3.434, 22.455], [3.271, 8.724, 20.723], [4.051, 3.434, 24.036], [6.635, 5.187, 22.939], [6.886, 8.754, 20.786], [0.298, 5.453, 18.988], [5.518, 6.935, 22.646], [-0.048, 1.684, 24.456], [-0.049, 8.686, 24.458], [5.645, 3.374, 20.036], [1.766, 5.073, 17.554], [8.631, 3.455, 20.437], [9.402, 1.495, 20.506], [7.402, 3.484, 18.898], [2.797, 10.435, 22.447], [5.198, 8.683, 24.461], [4.322, 7.3, 18.717], [9.302, 3.434, 24.036], [9.506, 7.982, 14.243], [1.384, 5.189, 22.934], [1.606, 1.589, 20.867], [9.438, 6.915, 18.574], [0.31, 3.417, 19.542], [1.388, 1.686, 22.932], [0.267, 6.938, 22.643], [-0.073, 6.466, 15.95], [6.638, 1.684, 22.941], [6.865, 1.754, 20.818], [4.125, 2.087, 20.642], [8.091, 10.358, 20.357], [8.727, 0.474, 16.475], [5.522, 3.435, 22.649], [9.485, 4.317, 17.436], [1.387, 8.687, 22.931], [0.272, 10.436, 22.642], [-0.051, 5.186, 24.458], [5.196, 5.186, 24.462], [3.628, 9.031, 15.67], [2.552, 3.416, 20.335], [9.3, 6.935, 24.035], [8.049, 10.428, 22.455], [4.076, 4.759, 20.096], [1.375, 10.144, 19.287], [6.806, 4.984, 20.874], [0.368, 1.4, 19.124], [2.795, 3.437, 22.452], [9.305, 10.432, 24.035], [8.009, 5.187, 24.409], [8.012, 1.687, 24.41], [1.598, 5.279, 15.68], [2.755, 5.191, 24.405], [1.334, 7.238, 19.407], [9.343, 5.343, 20.494], [6.636, 8.685, 22.939], [2.791, 6.944, 22.449], [0.27, 3.437, 22.643], [2.759, 1.688, 24.404], [4.048, 6.937, 24.034], [5.199, 1.684, 24.461], [3.121, 6.822, 20.222], [5.284, 6.07, 16.8], [8.009, 8.684, 24.412], [8.052, 6.977, 20.19], [3.027, 2.581, 13.74], [6.761, 6.778, 18.651], [0.2, 3.784, 15.341], [9.282, 7.438, 15.702], [5.34, 10.438, 15.578], [-0.024, 1.927, 17.096], [3.888, 1.695, 17.917], [9.416, 8.73, 16.611], [5.844, 8.562, 17.104], [7.052, 4.681, 16.541], [2.505, 2.189, 18.52], [4.262, 1.841, 14.077], [4.917, 2.822, 18.145], [3.748, 1.362, 16.471], [4.264, 0.385, 18.664], [6.967, 0.598, 16.982], [5.536, 7.243, 17.756], [1.303, 9.655, 15.053], [2.648, 3.771, 14.626], [8.543, 2.572, 15.897], [2.226, 8.531, 15.748], [2.199, 7.161, 15.028], [3.158, 3.229, 12.28], [7.969, 6.747, 15.856], [1.61, 8.451, 17.122], [9.835, 3.21, 16.438]]}, "notes_on_the_results": {"known_limit": "Where our DFT code holds a lanthanide's 4f shell in the core, it uses pslibrary's PAW files with an added f projector. That projector was set by agreement with VASP, so a repeat in VASP isn't wholly independent. "}, "run_times": ["melt and quench of 2 cells with the learned potential PET-MAD, 64 runs (170 atoms): 2,519 to 5,143 s each on 4 vCPUs (AMD EPYC, Intel Xeon).", "r²SCAN relaxation in our DFT code, 127 runs (170 atoms): 147 to 1,183 s each on 16 vCPUs (AMD EPYC, Intel Xeon).", "HSE06 single point in our DFT code, 4 runs (170 atoms): 701 to 963 s each on 16 vCPUs (Intel Xeon).", "r²SCAN relaxation in our DFT code (170 atoms): 905 s on 16 vCPUs (Intel Xeon)."]}